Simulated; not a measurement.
{"formula": "Na2CeAcTe4", "space_group": "P2/m", "property": "Bader charges", "method": {"name": "r²SCAN+rVV10, with Bader's analysis of the density", "program": "our DFT code", "known_error": "In our tests on over 100 crystals, our DFT code's and VASP's mean charges of an element differed by 0.01 e in the median, and by about 0.3 e at most, in perchlorates, where our DFT code's match a calculation with all the electrons."}, "notes": ["A Bader charge is not an oxidation state: in a salt it's usually smaller, and in an alloy it also counts how the atoms share the space.", "Our own script averages the atoms' charges, and gives any maximum of the density on a bond between two like atoms of a non-metal or metalloid to those atoms.", "The values leave out spin–orbit coupling.", "The remaining notes are on the crystal's structure and ground state.", "r²SCAN leaves the 4f electron of trivalent Ce at the Fermi level, which can make an insulator a metal. A partly filled 4f shell has several states in r²SCAN, and a calculation can end in one that is up to 0.1 eV per atom above the lowest.", "r²SCAN+rVV10 can choose the wrong magnetic order, or give one to a crystal that really has none."], "caution": "The crystal's structure or ground state is in some doubt; see the notes after the results.", "values": {"mean_charges_e": {"Na": 0.86, "Ce": 1.72, "Ac": 1.9, "Te": -1.33}, "mean_basin_volumes_Å3": {"Na": 10.5, "Ce": 23.1, "Ac": 27.0, "Te": 52.1}}, "structure": {"cell": {"a": 7.892, "b": 4.663, "c": 8.082, "beta": 110.01}, "sites": [["Na", "1a", 0, 0, 0], ["Na", "1f", 0, 0.5, 0.5], ["Ce", "1e", 0.5, 0.5, 0], ["Ac", "1g", 0.5, 0, 0.5], ["Te", "2m", 0.2545, 0, 0.7597], ["Te", "2n", 0.249, 0.5, 0.2406]], "relaxed_in": "r²SCAN+rVV10", "starting_structure": "a calculated one from the Alexandria database"}, "ground_state": {"method": "r²SCAN+rVV10", "program": "our DFT code", "energy_above_hull_meV_per_atom": 4, "magnetic_order": "antiferromagnetic"}, "notes_on_the_results": {"notes": ["The remaining notes are on the crystal's structure and ground state.", "Beside the open 4f shell of trivalent Ce, the gap in r²SCAN+rVV10 usually opens at the 4f levels, and one of this size was typically a third of HSE06's in our tests."]}, "run_times": {"this_property": ["Our DFT code, r²SCAN+rVV10 single point with Bader charges (16 atoms, 64 k-points, spin-polarised): 2.9 min on 16 vCPUs (Intel Xeon)."]}}